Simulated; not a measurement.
{"film": "amorphous Ga–Zn oxide (Ga:Zn = 1:1)", "defect": "none", "method": "Plane-wave PAW DFT in VASP 6.6.1, with the potentials In_d, Ga_d_GW, Zn, O and H, at 450 eV, in a periodic amorphous cell of about 72 metal atoms, made self-consistent at the one k-point (¼, ¼, ¼). Each run begins with a rough one in PBEsol, which in a charged cell gives a BRMIX warning, as it starts from neutral atoms. Every run is a single point at a structure that r²SCAN relaxed in our DFT code, in a cell that a learned potential had quenched. The O K edge is the absorption of X-rays by one O's 1s electron, in the dipole approximation, as the mean of three polarisations. The cell is made self-consistent, without spin, with a whole 1s electron or half of one taken from that O and from the cell, in the meta-GGA r²SCAN or LAK. With that density held, the empty levels are found at four special k-points. A line's energy is its level, plus the cost in total energy of the whole hole in the same functional, plus one constant for each method, which puts crystalline ZnO's highest peak at 537.6 eV, the median of seven published spectra, which span 1.1 eV. Lines are Gaussians, 1 eV wide at half height, and there are no vibrations or excitations of a second electron. Everything is for 528 to 548 eV. The edge is where the cross-section first reaches 0.25 Mb, the mean energy is weighted by it, and a peak is a maximum that stands out by 3% of the highest. An initial-state shift is the depth of r²SCAN's 1s level with no hole, less the mean in the perfect cell. The O were drawn at random. In, Ga and Zn count as bonded to O within 2.65, 2.35 and 2.5 Å, and to H within 2.45, 2.2 and 2.25, and H to O within 1.3.", "film's_making": "The film is modelled by 8 cubic, periodic and stoichiometric cells of 162 atoms, with no surface and no hydrogen of their own. A learned potential cooled each from a melt, at 10 K/ps from 1,900 to 700 K, at no pressure. r²SCAN relaxed the cells to zero pressure, though a cube keeps a shear stress of about 1 GPa, and aged them: it put a vacancy (neutral, and +2) or a proton at each O, or a hydride beside each metal atom, relaxed, undid that and relaxed again, and kept any form that was over 0.04 eV lower with no O–O or metal–metal bond. A wider search can still find lower ones. A sputtered or ALD film isn't made so, and its structure may differ.", "known_errors": "At three sites in r²SCAN with a whole hole, a 3×3×3 mesh in place of the four k-points changed the cross-section by 1% on average, and moved the edge and peaks by at most 0.1 eV, though a faint peak can come or go. No larger cell was tried, and no second code has repeated a spectrum.", "lab_check": "Six measured peaks of crystalline β-Ga₂O₃, In₂O₃ and Mg(OH)₂ were compared with our nearest ones. On the scale that we had fixed beforehand, from the highest peaks of ZnO and MgO, r²SCAN's with a whole hole were 1.0 eV off on average, or 30% of the peaks' spacing, which misses our bar of 15%. That matched different peaks of MgO, so after seeing the spectra we set the scale here on ZnO alone. On it the miss is 0.5 eV (15%) with a whole hole in either functional, which is no fresh test. Half a hole does as well on the oxides, but gives no separate first peak in the hydroxide. The heights weren't checked, and we found no measured spectrum of a film like these or of a defect.", "series": "O K edges: perfect cells of amorphous Ga–Zn oxide (Ga:Zn = 1:1)", "cell": {"name": "cell 8", "atoms": "Ga36 Zn36 O90", "side_Å": 12.65, "film's_density_g/cm³": 5.17}, "atoms": [{"O": "atom 73", "neighbours_(and_how_many_O_each_metal_has)": "Ga at 1.84 Å (4 O), Ga at 1.89 Å (4 O), Zn at 2.03 Å (4 O)", "initial-state_shift_in_r²SCAN_eV": 0.2, "cross-section_in_Mb_at_every_0.5_eV_from_528_eV": {"r²SCAN, whole hole": "0.00 0.00 0.00 0.00 0.00 0.00 0.01 0.03 0.09 0.22 0.47 0.80 1.12 1.31 1.22 0.92 0.76 0.83 0.93 1.01 0.95 0.80 0.65 0.48 0.35 0.31 0.30 0.33 0.39 0.42 0.39 0.38 0.40 0.37 0.32 0.31 0.34 0.36 0.38 0.43 0.45"}, "peaks_in_eV_(and_Mb)": {"r²SCAN, whole hole": "534.6 (1.32), 537.5 (1.01), 542.4 (0.42)", "r²SCAN, half a hole": "534.9 (1.28), 538.2 (1.22), 542.0 (0.51)", "LAK, whole hole": "534.5 (1.26), 537.4 (1.00), 542.4 (0.42)"}, "edge_eV": {"r²SCAN, whole hole": 532.59, "r²SCAN, half a hole": 532.65, "LAK, whole hole": 532.5}, "mean_energy_eV": {"r²SCAN, whole hole": 538.58, "r²SCAN, half a hole": 538.97, "LAK, whole hole": 538.53}}, {"O": "atom 77", "neighbours_(and_how_many_O_each_metal_has)": "Ga at 1.90 Å (4 O), Zn at 2.01 Å (4 O), Zn at 2.06 Å (4 O), Zn at 2.12 Å (4 O)", "initial-state_shift_in_r²SCAN_eV": 0.39, "cross-section_in_Mb_at_every_0.5_eV_from_528_eV": {"r²SCAN, whole hole": "0.00 0.00 0.00 0.00 0.00 0.00 0.00 0.02 0.07 0.17 0.41 0.81 1.23 1.56 1.60 1.27 0.93 0.77 0.67 0.65 0.75 0.77 0.66 0.53 0.44 0.40 0.38 0.34 0.31 0.32 0.32 0.31 0.27 0.27 0.31 0.34 0.36 0.42 0.49 0.51 0.49"}, "peaks_in_eV_(and_Mb)": {"r²SCAN, whole hole": "534.8 (1.64), 538.3 (0.78)", "r²SCAN, half a hole": "535.1 (1.64), 538.0 (1.03)", "LAK, whole hole": "534.6 (1.54), 538.2 (0.76)"}, "edge_eV": {"r²SCAN, whole hole": 532.7, "r²SCAN, half a hole": 532.69, "LAK, whole hole": 532.58}, "mean_energy_eV": {"r²SCAN, whole hole": 538.47, "r²SCAN, half a hole": 538.8, "LAK, whole hole": 538.41}}, {"O": "atom 133", "neighbours_(and_how_many_O_each_metal_has)": "Zn at 1.93 Å (4 O), Ga at 1.95 Å (4 O), Zn at 2.07 Å (4 O), Zn at 2.16 Å (4 O)", "initial-state_shift_in_r²SCAN_eV": 0.32, "cross-section_in_Mb_at_every_0.5_eV_from_528_eV": {"r²SCAN, whole hole": "0.00 0.00 0.00 0.00 0.00 0.00 0.00 0.02 0.10 0.34 0.77 1.03 1.16 1.36 1.40 1.16 0.94 0.87 0.76 0.67 0.65 0.56 0.45 0.40 0.38 0.39 0.39 0.36 0.33 0.31 0.33 0.35 0.32 0.32 0.33 0.33 0.35 0.37 0.37 0.38 0.41"}, "peaks_in_eV_(and_Mb)": {"r²SCAN, whole hole": "534.8 (1.42)", "r²SCAN, half a hole": "535.0 (1.45)", "LAK, whole hole": "534.7 (1.39)"}, "edge_eV": {"r²SCAN, whole hole": 532.36, "r²SCAN, half a hole": 532.3, "LAK, whole hole": 532.28}, "mean_energy_eV": {"r²SCAN, whole hole": 538.2, "r²SCAN, half a hole": 538.48, "LAK, whole hole": 538.15}}, {"O": "atom 127", "neighbours_(and_how_many_O_each_metal_has)": "Ga at 1.85 Å (4 O), Zn at 2.03 Å (4 O), Zn at 2.04 Å (4 O), Zn at 2.07 Å (5 O)", "initial-state_shift_in_r²SCAN_eV": 0.09, "cross-section_in_Mb_at_every_0.5_eV_from_528_eV": {"r²SCAN, whole hole": "0.00 0.00 0.00 0.00 0.00 0.00 0.01 0.03 0.09 0.22 0.41 0.73 1.07 1.24 1.25 1.16 1.01 0.94 0.91 0.83 0.74 0.61 0.51 0.48 0.47 0.49 0.53 0.53 0.52 0.51 0.45 0.40 0.37 0.33 0.32 0.32 0.33 0.33 0.31 0.33 0.37"}, "peaks_in_eV_(and_Mb)": {"r²SCAN, whole hole": "534.7 (1.26), 541.1 (0.53)", "r²SCAN, half a hole": "535.5 (1.24), 541.9 (0.69)", "LAK, whole hole": "534.7 (1.25), 541.1 (0.50)"}, "edge_eV": {"r²SCAN, whole hole": 532.59, "r²SCAN, half a hole": 532.63, "LAK, whole hole": 532.51}, "mean_energy_eV": {"r²SCAN, whole hole": 538.58, "r²SCAN, half a hole": 538.97, "LAK, whole hole": 538.52}}, {"O": "atom 146", "neighbours_(and_how_many_O_each_metal_has)": "Ga at 1.87 Å (4 O), Zn at 1.99 Å (4 O), Zn at 2.04 Å (4 O), Zn at 2.08 Å (4 O)", "initial-state_shift_in_r²SCAN_eV": 0.24, "cross-section_in_Mb_at_every_0.5_eV_from_528_eV": {"r²SCAN, whole hole": "0.00 0.00 0.00 0.00 0.00 0.00 0.00 0.02 0.06 0.18 0.41 0.71 1.08 1.33 1.28 1.12 0.98 0.89 0.81 0.70 0.62 0.68 0.82 0.81 0.67 0.53 0.40 0.33 0.33 0.32 0.32 0.33 0.33 0.34 0.33 0.35 0.36 0.35 0.36 0.38 0.41"}, "peaks_in_eV_(and_Mb)": {"r²SCAN, whole hole": "534.6 (1.34), 539.2 (0.84)", "r²SCAN, half a hole": "536.0 (1.25), 539.3 (1.11)", "LAK, whole hole": "534.4 (1.27), 539.1 (0.81)"}, "edge_eV": {"r²SCAN, whole hole": 532.68, "r²SCAN, half a hole": 532.63, "LAK, whole hole": 532.53}, "mean_energy_eV": {"r²SCAN, whole hole": 538.58, "r²SCAN, half a hole": 538.95, "LAK, whole hole": 538.53}}, {"O": "atom 139", "neighbours_(and_how_many_O_each_metal_has)": "Ga at 1.86 Å (4 O), Ga at 1.89 Å (4 O), Zn at 1.97 Å (4 O)", "initial-state_shift_in_r²SCAN_eV": 0.28, "cross-section_in_Mb_at_every_0.5_eV_from_528_eV": {"r²SCAN, whole hole": "0.00 0.00 0.00 0.00 0.00 0.00 0.00 0.02 0.07 0.19 0.48 0.85 1.00 0.98 0.99 1.08 1.11 1.12 1.11 1.01 0.84 0.70 0.62 0.57 0.50 0.38 0.29 0.26 0.30 0.35 0.36 0.35 0.33 0.32 0.34 0.35 0.35 0.35 0.33 0.31 0.33"}, "peaks_in_eV_(and_Mb)": {"r²SCAN, whole hole": "534.1 (1.00), 536.7 (1.12), 542.9 (0.36), 545.9 (0.35)", "r²SCAN, half a hole": "537.2 (1.44), 542.4 (0.46)", "LAK, whole hole": "534.0 (0.97), 536.2 (1.14), 542.8 (0.35), 546.3 (0.35)"}, "edge_eV": {"r²SCAN, whole hole": 532.65, "r²SCAN, half a hole": 532.64, "LAK, whole hole": 532.58}, "mean_energy_eV": {"r²SCAN, whole hole": 538.44, "r²SCAN, half a hole": 538.86, "LAK, whole hole": 538.39}}, {"O": "atom 158", "neighbours_(and_how_many_O_each_metal_has)": "Ga at 1.81 Å (4 O), Zn at 1.85 Å (4 O), Zn at 1.91 Å (4 O)", "initial-state_shift_in_r²SCAN_eV": -0.46, "cross-section_in_Mb_at_every_0.5_eV_from_528_eV": {"r²SCAN, whole hole": "0.00 0.00 0.00 0.00 0.00 0.00 0.01 0.04 0.13 0.33 0.57 0.69 0.69 0.74 0.90 1.07 1.12 1.03 0.90 0.78 0.71 0.69 0.60 0.51 0.53 0.59 0.56 0.48 0.41 0.39 0.45 0.50 0.45 0.40 0.38 0.35 0.34 0.38 0.42 0.43 0.42"}, "peaks_in_eV_(and_Mb)": {"r²SCAN, whole hole": "535.9 (1.12), 540.5 (0.59), 543.5 (0.50)", "r²SCAN, half a hole": "536.7 (1.14), 540.3 (0.77), 543.1 (0.62)", "LAK, whole hole": "535.7 (1.10), 540.6 (0.56), 543.4 (0.48)"}, "edge_eV": {"r²SCAN, whole hole": 532.33, "r²SCAN, half a hole": 532.21, "LAK, whole hole": 532.22}, "mean_energy_eV": {"r²SCAN, whole hole": 538.95, "r²SCAN, half a hole": 539.34, "LAK, whole hole": 538.9}}, {"O": "atom 100", "neighbours_(and_how_many_O_each_metal_has)": "Ga at 1.84 Å (4 O), Zn at 1.93 Å (4 O), Zn at 2.12 Å (4 O), Zn at 2.20 Å (4 O)", "initial-state_shift_in_r²SCAN_eV": 0.35, "cross-section_in_Mb_at_every_0.5_eV_from_528_eV": {"r²SCAN, whole hole": "0.00 0.00 0.00 0.00 0.00 0.00 0.01 0.03 0.09 0.23 0.47 0.77 1.04 1.29 1.39 1.26 1.05 0.99 1.00 0.87 0.68 0.52 0.45 0.43 0.41 0.34 0.30 0.31 0.35 0.35 0.34 0.40 0.43 0.42 0.41 0.42 0.43 0.40 0.38 0.38 0.39"}, "peaks_in_eV_(and_Mb)": {"r²SCAN, whole hole": "534.9 (1.39), 544.0 (0.43)", "r²SCAN, half a hole": "535.3 (1.29), 537.0 (1.53), 541.7 (0.46), 545.6 (0.50)", "LAK, whole hole": "534.9 (1.38), 544.0 (0.43)"}, "edge_eV": {"r²SCAN, whole hole": 532.55, "r²SCAN, half a hole": 532.52, "LAK, whole hole": 532.45}, "mean_energy_eV": {"r²SCAN, whole hole": 538.55, "r²SCAN, half a hole": 538.88, "LAK, whole hole": 538.47}}], "mean_spectrum_of_those_atoms": {"cross-section_in_Mb_at_every_0.5_eV_from_528_eV": {"r²SCAN, whole hole": "0.00 0.00 0.00 0.00 0.00 0.00 0.00 0.03 0.09 0.23 0.50 0.80 1.05 1.23 1.25 1.13 0.99 0.93 0.89 0.82 0.74 0.67 0.59 0.53 0.47 0.43 0.39 0.37 0.37 0.37 0.37 0.38 0.36 0.34 0.34 0.35 0.36 0.37 0.38 0.39 0.41", "r²SCAN, half a hole": "0.00 0.00 0.00 0.00 0.00 0.00 0.02 0.05 0.12 0.25 0.40 0.58 0.79 1.03 1.21 1.22 1.18 1.17 1.16 1.10 1.00 0.90 0.82 0.73 0.65 0.58 0.52 0.49 0.48 0.47 0.47 0.45 0.43 0.41 0.40 0.41 0.42 0.42 0.43 0.45 0.46", "LAK, whole hole": "0.00 0.00 0.00 0.00 0.00 0.00 0.01 0.03 0.11 0.28 0.56 0.85 1.08 1.20 1.19 1.06 0.94 0.89 0.84 0.78 0.71 0.64 0.56 0.49 0.44 0.41 0.37 0.35 0.36 0.36 0.36 0.37 0.35 0.34 0.34 0.34 0.35 0.37 0.38 0.39 0.40"}, "peaks_in_eV_(and_Mb)": {"r²SCAN, whole hole": "534.8 (1.26)", "r²SCAN, half a hole": "535.2 (1.23)", "LAK, whole hole": "534.7 (1.22)"}, "edge_eV": {"r²SCAN, whole hole": 532.54, "r²SCAN, half a hole": 532.51, "LAK, whole hole": 532.44}, "mean_energy_eV": {"r²SCAN, whole hole": 538.54, "r²SCAN, half a hole": 538.91, "LAK, whole hole": 538.49}}, "run_times": ["r²SCAN ground state, with core levels and field gradients, in VASP (162 atoms): 551 s on 16 vCPUs (AMD EPYC).", "r²SCAN single point with a core hole, and its absorption at that density, in VASP, 8 runs (162 atoms): 1,067 to 2,466 s each on 16 vCPUs (AMD EPYC, Intel Xeon).", "r²SCAN single point with half a core hole, and its absorption at that density, in VASP, 8 runs (162 atoms): 1,359 to 2,107 s each on 16 vCPUs (AMD EPYC, Intel Xeon).", "LAK single point with a core hole, and its absorption at that density, in VASP, 8 runs (162 atoms): 1,487 to 2,137 s each on 16 vCPUs (AMD EPYC, Intel Xeon).", "LAK ground state, with core levels and field gradients, in VASP (162 atoms): 419 s on 16 vCPUs (Intel Xeon)."]}